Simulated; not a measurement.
{"formula": "Na2Li3CoO4", "space_group": "Pnnm", "property": "electric field gradients and quadrupole couplings", "method": {"name": "r²SCAN+U (U = 2.3 eV on Co)", "program": "dft", "known_error": "In our tests on 74 crystals, none a known magnet or with a U, 83 quadrupole couplings lay typically 10% from the measured ones, but small ones can be far off, and in four salts with nearly degenerate d orbitals Fe's Mössbauer splittings were mostly 1.6 to 3 times too large."}, "notes": ["The gradients are for atoms at rest. Vzz is the tensor's principal value of largest size. A coupling is the size of eQVzz/h, for the isotope's tabulated quadrupole moment Q (Stone, IAEA, INDC(NDS)-0833, 2021). A site's number counts its element's sites in the structure's order.", "The gradients are those of the magnetic state, whose order, uneven filling of the orbitals or slight distortion can give a site a gradient or an asymmetry that the structure's symmetry forbids. Where it makes a site's atoms differ, the largest is given. An NQR line leaves out the hyperfine field of that order, which would split it.", "The remaining notes are on the crystal's structure and ground state.", "In our tests on oxides, the gap in r²SCAN with a U missed measured ones by 0.5 eV on average, and was about as often too wide as too narrow.", "r²SCAN+U can choose the wrong magnetic order, or give one to a crystal that really has none."], "caution": "Some of these results are doubtful; see the notes after them.", "structure": {"cell": {"a": 7.913, "b": 8.1, "c": 6.524}, "sites": [["Na", "4e", 0, 0, 0.2423], ["Na", "4g", 0.2589, 0.2451, 0], ["Li", "4g", 0.2639, 0.9055, 0], ["Li", "8h", 0.0147, 0.3496, 0.2567], ["Co", "4g", 0.2239, 0.6143, 0], ["O", "4g", 0.0444, 0.774, 0], ["O", "4g", 0.4395, 0.7192, 0], ["O", "8h", 0.1962, 0.5141, 0.2499]], "relaxed_in": "r²SCAN+U (U = 2.3 eV on Co)", "starting_structure": "a calculated one from the Materials Project"}, "values": {"sites": {"Na1": {"Vzz_1e21_V_per_m2": 0.53, "asymmetry": 0.42, "Vzz_axis": "along c", "isotope": "23Na", "quadrupole_coupling_size_MHz": 1.32, "highest_NQR_line_MHz": 0.681}, "Na2": {"Vzz_1e21_V_per_m2": -1.19, "asymmetry": 0.66, "Vzz_axis": "along a (towards a neighbouring O)", "isotope": "23Na", "quadrupole_coupling_size_MHz": 3.0, "highest_NQR_line_MHz": 1.6}, "Li1": {"Vzz_1e21_V_per_m2": -0.148, "asymmetry": 1.0, "isotope": "7Li", "quadrupole_coupling_size_MHz": 0.143, "highest_NQR_line_MHz": 0.083}, "Li2": {"Vzz_1e21_V_per_m2": 0.134, "asymmetry": 0.56, "isotope": "7Li", "quadrupole_coupling_size_MHz": 0.13, "highest_NQR_line_MHz": 0.068}, "Co": {"Vzz_1e21_V_per_m2": -13.6, "asymmetry": 0.36, "isotope": "59Co", "quadrupole_coupling_size_MHz": 139, "highest_NQR_line_MHz": 29.3}, "O1": {"Vzz_1e21_V_per_m2": 4.65, "asymmetry": 0.4, "isotope": "17O", "quadrupole_coupling_size_MHz": 2.88, "highest_NQR_line_MHz": 0.838}, "O2": {"Vzz_1e21_V_per_m2": 4.38, "asymmetry": 0.32, "isotope": "17O", "quadrupole_coupling_size_MHz": 2.71, "highest_NQR_line_MHz": 0.797}, "O3": {"Vzz_1e21_V_per_m2": 2.76, "asymmetry": 0.24, "isotope": "17O", "quadrupole_coupling_size_MHz": 1.71, "highest_NQR_line_MHz": 0.506}}}, "ground_state": {"method": "r²SCAN+U", "program": "dft", "energy_above_hull_meV_per_atom": 0, "magnetic_order": "antiferromagnetic"}, "notes_on_the_results": {"notes": ["Where the asymmetry is near 1, Vzz's sign and axis say little.", "The remaining notes are on the crystal's structure and ground state.", "The electrons with a U may settle in several states, and this is the lowest that a search found in this cell."]}, "run_times": {"this_property": ["r²SCAN+U single point with electric field gradients (40 atoms, 96 k-points, spin-polarised): 61 s on 16 vCPUs (AMD EPYC)."]}}